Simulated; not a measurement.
{"formula": "Rh2ZnIn", "space_group": "P4/mmm", "property": "plasma frequency and Fermi velocity", "method": {"name": "r²SCAN", "program": "The DFT code and BoltzTraP2 26.3.1", "known_error": "In our tests on 28 metals, its plasma frequencies missed the measured ones by 13% in the median and were mostly too high, most of all in the magnets Fe and FeSn, at 1.7 and 2.6 times the measured."}, "notes": ["BoltzTraP2 interpolated the bands from 312 irreducible k-points. The sums over the Fermi surface are at 300 K, without spin–orbit coupling. The plasma frequency is Drude's, unscreened. All electrons are taken to have one mean free path λ, which isn't calculated. Correlations that make electrons heavier are left out."], "structure": {"cell": {"a": 3.105, "c": 6.154}, "sites": [["Rh", "2g", 0, 0, 0.2341], ["Zn", "1c", 0.5, 0.5, 0], ["In", "1d", 0.5, 0.5, 0.5]], "relaxed_in": "r²SCAN", "starting_structure": "a calculated one from the Open Quantum Materials Database"}, "values": {"plasma_frequency_eV": 5.37, "rms_fermi_velocity_1e5_m_per_s": 7.21, "resistivity_times_mean_free_path_1e-16_ohm_m2": 13.4, "lowest_plasma_frequency_eV": 4.89, "highest_plasma_frequency_eV": 5.6, "resistivity_times_mean_free_path_along_best_axis_1e-16_ohm_m2": 12.4, "resistivity_times_mean_free_path_along_worst_axis_1e-16_ohm_m2": 15.8}, "ground_state": {"method": "r²SCAN", "program": "dft", "energy_above_hull_meV_per_atom": 0, "magnetic_order": "none"}, "notes_on_the_results": {"notes": ["The plasma frequency is 5.60 eV in the ab plane and 4.89 along c, with a root mean square of 5.37. On their own k-mesh, these sums have 0.31 states per eV and atom at the Fermi level.", "The resistivity times λ is 12.4 × 10⁻¹⁶ Ω m² in the ab plane and 15.8 along c, with a harmonic mean of 13.4."]}, "run_times": {"this_property": ["r²SCAN single point with band energies, 3 runs (4 atoms, 810 k-points): from 8 s (bands at 126 k-points) to 12 s (bands at 320 k-points) on 4 vCPUs (AMD EPYC), summing to 30 s.", "BoltzTraP2, band interpolation and Boltzmann transport, 2 runs (4 atoms, 6 bands): 15 s (126 irreducible k-points) and 20 s (312 irreducible k-points) on 4 vCPUs (Intel Xeon).", "Together these used 4.3 vCPU-minutes."]}}